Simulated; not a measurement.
{"formula": "Zr2AgAl", "space_group": "I4/mmm", "property": "orbital make-up of the electronic states", "method": {"name": "r²SCAN, with Löwdin's projections of the states", "program": "our DFT code", "known_error": "In our tests on 61 crystals, our DFT code and VASP agreed within 0.05 eV on a centre and 1 point on a share nine times in ten, but another choice of orbitals often changes a share by 10 to 60% of itself, and typically moves a centre by 0.1 eV, or by 0.3 for an early metal's d and 0.7 for a metal's p."}, "notes": ["Our DFT code projects the states on free atoms' orbitals, made orthogonal by Löwdin's method, and our own script averages over energy, so counts and shares are approximate.", "A shell's centre is the mean energy of the middle 80% of its filled states, over all its element's atoms, and its marks are the means around their 10% and 90% points. Its count includes its share of the bonds, so a formally empty shell has one too.", "Energies are from the Fermi level, and states are counted down to −12 eV, or −17 for Zr 4d and Al 3p. A shell may have gaps between its marks, so its centre is a mean and needn't be a level. Weight in a distant band can pull a mark far out, and the centre too.", "Densities of states are of both spins, and are converged to about 5%, except beside narrow peaks and in dips. Those at the Fermi level are averaged over about 0.1 eV, so beside a steep edge they take in its tail.", "The rest of the states lies in shells that aren't named, such as most elements' outer s, or in no orbital, as between the atoms. Most metals' empty p shells aren't projected on, so their neighbours' counts and shares take in part of that weight."], "values": {"filled_shells": {"Zr 4d": {"electrons_per_atom": 3.2, "centre_eV": -1.57, "lower_mark_eV": -4.8, "upper_mark_eV": -0.2}, "Ag 4d": {"electrons_per_atom": 9.7, "centre_eV": -5.27, "lower_mark_eV": -5.6, "upper_mark_eV": -4.3}, "Al 3p": {"electrons_per_atom": 2.5, "centre_eV": -2.27, "lower_mark_eV": -5.0, "upper_mark_eV": -0.6}}, "states_at_the_fermi_level_per_eV_per_atom": 0.78, "mean_states_per_eV_per_atom_in_ranges_from_the_fermi_level": {"−1.5 to 0 eV": 0.84, "−0.3 to 0 eV": 0.89, "0 to 0.3 eV": 0.8, "0 to 1.5 eV": 0.56}, "shares_at_the_fermi_level_percent": {"Zr 4d": 78, "Al 3p": 9, "Ag 4d": 3, "the rest": 10}, "states_at_the_fermi_level_per_eV_per_atom_of_its_element": {"Zr 4d": 1.23, "Ag 4d": 0.087, "Al 3p": 0.29}}, "structure": {"cell": {"a": 4.379, "c": 8.167}, "sites": [["Zr", "4d", 0, 0.5, 0.25], ["Ag", "2a", 0, 0, 0], ["Al", "2b", 0, 0, 0.5]], "relaxed_in": "r²SCAN", "starting_structure": "a calculated one from the Alexandria database"}, "ground_state": {"method": "r²SCAN", "program": "our DFT code", "energy_above_hull_meV_per_atom": 102, "magnetic_order": "none"}, "notes_on_the_results": {"notes": ["Within 1.5 eV of the Fermi level the density of states, per eV and atom and averaged over about 0.1 eV, is highest (1.07) at −0.35 eV. It stays above half of that from −1.28 to +0.78 eV. Within 1.5 eV of the Fermi level it is lowest (0.37) at +1.20 eV."]}, "run_times": {"this_property": ["Our DFT code, r²SCAN single point with density of states (4 atoms, 9×9×9 k-mesh, 17×17×17 k-mesh for the density of states): 24 s on 4 vCPUs (Intel Xeon)."]}}